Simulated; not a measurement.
{"formula": "Y4Mg3Co2", "space_group": "P2/m", "property": "magnetic moments under pressure", "method": {"name": "r²SCAN, from cells of slightly less and more volume with the shape and atoms relaxed, at 0 K", "program": "dft", "known_error": "In our tests of r²SCAN on three strongly magnetic metals, the net moment's fall with pressure was within 12% of the measured one in two of them, but three times too small in YFe₂, and in 29 crystals whose d ln m/d ln V was 1 or more, another meta-GGA found no magnetic order in half, and typically differed by a factor of two in the rest."}, "notes": ["The remaining notes are on the crystal's structure and ground state.", "r²SCAN puts the magnetic metals Cr, Fe and Co too low in energy beside many of their compounds, so one that has been made can seem unstable, most of all where that element is among its competing phases.", "r²SCAN can give a metal moments that are too large, or that the real one lacks, and can choose the wrong order."], "structure": {"cell": {"a": 7.588, "b": 3.631, "c": 8.401, "beta": 109.24}, "sites": [["Y", "2m", 0.0929, 0, 0.7236], ["Y", "2m", 0.3934, 0, 0.1801], ["Mg", "1b", 0, 0.5, 0], ["Mg", "2n", 0.2936, 0.5, 0.5009], ["Co", "2n", 0.355, 0.5, 0.8992]], "relaxed_in": "r²SCAN", "starting_structure": "a calculated one, made by putting other elements into a structure from the Materials Project or the Crystallography Open Database and relaxing it with the learned potential PET-OMat"}, "values": {"log_moment_slope_with_log_volume": 1.01, "hydrostatic_bulk_modulus_GPa": 46.9}, "ground_state": {"method": "r²SCAN", "program": "dft", "energy_above_hull_meV_per_atom": 16, "magnetic_order": "antiferromagnetic"}, "notes_on_the_results": {"notes": ["With 2% less and more volume (steps of 0.02 in ln V), and the shape and atoms relaxed, in the same magnetic order, the pressure changes by +0.97 and −0.90 GPa, which is a bulk modulus of 46.9 GPa. Each 1% of volume changes a by 0.34%, b by 0.28% and c by 0.39%, and the angles too.", "The integral of the spin density's size, which is 0.48 μB per atom, changes by −2.10% when squeezed and by +1.96% when stretched, so d ln m/d ln V is 1.01."]}, "run_times": {"this_property": ["r²SCAN relaxation in a fixed cell, 9 runs (18 atoms, 216 k-points, spin-polarised): from 59 s (1 step) to 2.0 min (4 steps) on 16 vCPUs (AMD EPYC), summing to 12 min."]}}